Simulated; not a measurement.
{"series": "A free film of wurtzite (P6₃mc) GaN with (0001) faces, 10 layers of cations thick, in a 2×2 cell, at its crystal's own lattice", "what_changes": "what cancels the polarisation's bound charge", "about": "These values are gathered from the members' own records, and the series may have further members that aren't given here. A pair of members is compared in the methods that have both. The methods disagree on it if two put it in opposite orders, each by more than any stated margin, and it's otherwise too close to tell if one is within that margin. Signs are counted likewise. A percentage is null where the mean size is within the margin. Agreement between methods doesn't show that they're right.", "quantities": [{"quantity": "the film's gap, in eV", "methods_and_checks": [{"for": ["1 × (N³⁻ added on the polarisation's positive face and N³⁻ taken off on its negative one)"], "about": "Single points, in VASP unless another code is named, on r²SCAN+rVV10 structures that the learned potential PET-MAD searched, at 0 K with static nuclei. One-shot HSE06 is HSE06's energy and levels on r²SCAN+rVV10's orbitals, without self-consistency. The crystals' ionisation energies in HSE06, one-shot or self-consistent, against 9 from photoemission on oxides and GaN: 7% off on average (our mark is 10%), and 3 are too large in size; the changes between them are 71% off (mark 50%), and 24 of 27 go the right way. This missed our marks. A search with twice the effort, from another seed, found a lower form, by over 0.02 J/m², in 3 of 34 films with an ending or moved ions that keep their phase. The largest gain was 0.09 J/m², or 8% of their mean surface energy. The records give the forms so found, but a film with no such start may have missed as much. One-shot gaps are wider than self-consistent ones by 10% in TiO2, 32% in CeO2, and within 5% of them in our other compounds that had both."}, {"for": ["3 × (F⁻ added on the polarisation's positive face and H⁺ added on its negative one)", "3 × (OH⁻ added on the polarisation's positive face and H⁺ added on its negative one)"], "about": "Single points, in VASP unless another code is named, on r²SCAN+rVV10 structures that the learned potential PET-MAD searched, at 0 K with static nuclei. One-shot HSE06 is HSE06's energy and levels on r²SCAN+rVV10's orbitals, without self-consistency. The crystals' ionisation energies in HSE06, one-shot or self-consistent, against 9 from photoemission on oxides and GaN: 7% off on average (our mark is 10%), and 3 are too large in size; the changes between them are 71% off (mark 50%), and 24 of 27 go the right way. This missed our marks. A search with twice the effort, from another seed, found a lower form, by over 0.02 J/m², in 3 of 34 films with an ending or moved ions that keep their phase. The largest gain was 0.09 J/m², or 8% of their mean surface energy. The records give the forms so found, but a film with no such start may have missed as much. With hydrogen on the faces, the levels depend on which of several nearly tied arrangements is lowest. In 33 of our first 94 watered films with several forms, those within 0.1 eV of each other differed by over 0.5 eV in the vacuum's step, and by up to 1.9 eV, or 30% of an ionisation energy. One-shot gaps are wider than self-consistent ones by 10% in TiO2, 32% in CeO2, and within 5% of them in our other compounds that had both."}], "members": [{"member": "1 × (N³⁻ added on the polarisation's positive face and N³⁻ taken off on its negative one)", "note": "The gap of the film is closed in r²SCAN+rVV10, so electrons may have moved between its faces or into empty states. Its k-mesh is then too coarse, so its energies and the vacuum's step are unsure, and no band edge is given."}, {"member": "3 × (F⁻ added on the polarisation's positive face and H⁺ added on its negative one)", "r²SCAN+rVV10": 2.0, "one-shot HSE06": 2.85}, {"member": "3 × (OH⁻ added on the polarisation's positive face and H⁺ added on its negative one)", "r²SCAN+rVV10": 2.02, "one-shot HSE06": 2.88}], "agreement": {"margin": 0.05, "one-shot HSE06 against r²SCAN+rVV10": {"on_each_member's_sign": {"agree": 2, "disagree": 0}, "on_each_pair's_order": {"agree": 0, "disagree": 0, "too_close_to_tell": 1}, "mean_difference": 0.855, "mean_absolute_difference_as_percent_of_the_mean_size": 42.5, "mean_absolute_difference_in_changes_between_members_as_percent_of_their_mean_size": null}}}, {"quantity": "the crystal's ionisation energy through the film's faces, as their mean, in eV", "methods_and_checks": [{"for": ["1 × (N³⁻ added on the polarisation's positive face and N³⁻ taken off on its negative one)"], "about": "Single points, in VASP unless another code is named, on r²SCAN+rVV10 structures that the learned potential PET-MAD searched, at 0 K with static nuclei. One-shot HSE06 is HSE06's energy and levels on r²SCAN+rVV10's orbitals, without self-consistency. The crystals' ionisation energies in HSE06, one-shot or self-consistent, against 9 from photoemission on oxides and GaN: 7% off on average (our mark is 10%), and 3 are too large in size; the changes between them are 71% off (mark 50%), and 24 of 27 go the right way. This missed our marks. A search with twice the effort, from another seed, found a lower form, by over 0.02 J/m², in 3 of 34 films with an ending or moved ions that keep their phase. The largest gain was 0.09 J/m², or 8% of their mean surface energy. The records give the forms so found, but a film with no such start may have missed as much. One-shot gaps are wider than self-consistent ones by 10% in TiO2, 32% in CeO2, and within 5% of them in our other compounds that had both."}, {"for": ["3 × (F⁻ added on the polarisation's positive face and H⁺ added on its negative one)", "3 × (OH⁻ added on the polarisation's positive face and H⁺ added on its negative one)"], "about": "Single points, in VASP unless another code is named, on r²SCAN+rVV10 structures that the learned potential PET-MAD searched, at 0 K with static nuclei. One-shot HSE06 is HSE06's energy and levels on r²SCAN+rVV10's orbitals, without self-consistency. The crystals' ionisation energies in HSE06, one-shot or self-consistent, against 9 from photoemission on oxides and GaN: 7% off on average (our mark is 10%), and 3 are too large in size; the changes between them are 71% off (mark 50%), and 24 of 27 go the right way. This missed our marks. A search with twice the effort, from another seed, found a lower form, by over 0.02 J/m², in 3 of 34 films with an ending or moved ions that keep their phase. The largest gain was 0.09 J/m², or 8% of their mean surface energy. The records give the forms so found, but a film with no such start may have missed as much. With hydrogen on the faces, the levels depend on which of several nearly tied arrangements is lowest. In 33 of our first 94 watered films with several forms, those within 0.1 eV of each other differed by over 0.5 eV in the vacuum's step, and by up to 1.9 eV, or 30% of an ionisation energy. One-shot gaps are wider than self-consistent ones by 10% in TiO2, 32% in CeO2, and within 5% of them in our other compounds that had both."}], "members": [{"member": "1 × (N³⁻ added on the polarisation's positive face and N³⁻ taken off on its negative one)", "note": "The gap of the film is closed in r²SCAN+rVV10, so electrons may have moved between its faces or into empty states. Its k-mesh is then too coarse, so its energies and the vacuum's step are unsure, and no band edge is given."}, {"member": "3 × (F⁻ added on the polarisation's positive face and H⁺ added on its negative one)", "r²SCAN+rVV10": 5.95, "one-shot HSE06": 6.5}, {"member": "3 × (OH⁻ added on the polarisation's positive face and H⁺ added on its negative one)", "r²SCAN+rVV10": 4.71, "one-shot HSE06": 5.26}], "agreement": {"margin": 0.05, "one-shot HSE06 against r²SCAN+rVV10": {"on_each_member's_sign": {"agree": 2, "disagree": 0}, "on_each_pair's_order": {"agree": 1, "disagree": 0}, "mean_difference": 0.55, "mean_absolute_difference_as_percent_of_the_mean_size": 10.3, "mean_absolute_difference_in_changes_between_members_as_percent_of_their_mean_size": 0.0}}}, {"quantity": "the mean surface stress, in N/m", "methods_and_checks": ["Single points, in VASP unless another code is named, on r²SCAN+rVV10 structures that the learned potential PET-MAD searched, at 0 K with static nuclei. One-shot HSE06 is HSE06's energy and levels on r²SCAN+rVV10's orbitals, without self-consistency. It hasn't been checked against measurements. A search with twice the effort, from another seed, found a lower form, by over 0.02 J/m², in 3 of 34 films with an ending or moved ions that keep their phase. The largest gain was 0.09 J/m², or 8% of their mean surface energy. The records give the forms so found, but a film with no such start may have missed as much."], "members": [{"member": "1 × (N³⁻ added on the polarisation's positive face and N³⁻ taken off on its negative one)", "note": "The gap of the film is closed in r²SCAN+rVV10, so electrons may have moved between its faces or into empty states. Its k-mesh is then too coarse, so its energies and the vacuum's step are unsure, and no band edge is given.", "r²SCAN+rVV10": -0.64}, {"member": "3 × (F⁻ added on the polarisation's positive face and H⁺ added on its negative one)", "r²SCAN+rVV10": 1.24}, {"member": "3 × (OH⁻ added on the polarisation's positive face and H⁺ added on its negative one)", "r²SCAN+rVV10": 1.69}]}, {"quantity": "the vacuum's level beside the polarisation's negative face, over that beside its positive one, in eV", "methods_and_checks": [{"for": ["1 × (N³⁻ added on the polarisation's positive face and N³⁻ taken off on its negative one)"], "about": "Single points, in VASP unless another code is named, on r²SCAN+rVV10 structures that the learned potential PET-MAD searched, at 0 K with static nuclei. One-shot HSE06 is HSE06's energy and levels on r²SCAN+rVV10's orbitals, without self-consistency. It hasn't been checked against measurements. A search with twice the effort, from another seed, found a lower form, by over 0.02 J/m², in 3 of 34 films with an ending or moved ions that keep their phase. The largest gain was 0.09 J/m², or 8% of their mean surface energy. The records give the forms so found, but a film with no such start may have missed as much."}, {"for": ["3 × (F⁻ added on the polarisation's positive face and H⁺ added on its negative one)", "3 × (OH⁻ added on the polarisation's positive face and H⁺ added on its negative one)"], "about": "Single points, in VASP unless another code is named, on r²SCAN+rVV10 structures that the learned potential PET-MAD searched, at 0 K with static nuclei. One-shot HSE06 is HSE06's energy and levels on r²SCAN+rVV10's orbitals, without self-consistency. It hasn't been checked against measurements. A search with twice the effort, from another seed, found a lower form, by over 0.02 J/m², in 3 of 34 films with an ending or moved ions that keep their phase. The largest gain was 0.09 J/m², or 8% of their mean surface energy. The records give the forms so found, but a film with no such start may have missed as much. With hydrogen on the faces, the levels depend on which of several nearly tied arrangements is lowest. In 33 of our first 94 watered films with several forms, those within 0.1 eV of each other differed by over 0.5 eV in the vacuum's step, and by up to 1.9 eV, or 30% of an ionisation energy."}], "members": [{"member": "1 × (N³⁻ added on the polarisation's positive face and N³⁻ taken off on its negative one)", "note": "The gap of the film is closed in r²SCAN+rVV10, so electrons may have moved between its faces or into empty states. Its k-mesh is then too coarse, so its energies and the vacuum's step are unsure, and no band edge is given.", "r²SCAN+rVV10": 1.02, "r²SCAN": 1.1, "PBEsol": 1.19, "LDA": 1.2}, {"member": "3 × (F⁻ added on the polarisation's positive face and H⁺ added on its negative one)", "r²SCAN+rVV10": -3.74, "r²SCAN": -3.76, "PBEsol": -3.73, "LDA": -3.79}, {"member": "3 × (OH⁻ added on the polarisation's positive face and H⁺ added on its negative one)", "r²SCAN+rVV10": -1.24, "r²SCAN": -1.25, "PBEsol": -1.21, "LDA": -1.19}], "agreement": {"margin": 0.05, "all methods": {"on_each_member's_sign": {"agree": 3, "disagree": 0}, "on_each_pair's_order": {"agree": 3, "disagree": 0}}, "r²SCAN against r²SCAN+rVV10": {"on_each_member's_sign": {"agree": 3, "disagree": 0}, "on_each_pair's_order": {"agree": 3, "disagree": 0}, "mean_difference": 0.0167, "mean_absolute_difference_as_percent_of_the_mean_size": 1.8, "mean_absolute_difference_in_changes_between_members_as_percent_of_their_mean_size": 2.1}, "PBEsol against r²SCAN+rVV10": {"on_each_member's_sign": {"agree": 3, "disagree": 0}, "on_each_pair's_order": {"agree": 3, "disagree": 0}, "mean_difference": 0.07, "mean_absolute_difference_as_percent_of_the_mean_size": 3.5, "mean_absolute_difference_in_changes_between_members_as_percent_of_their_mean_size": 3.4}, "LDA against r²SCAN+rVV10": {"on_each_member's_sign": {"agree": 3, "disagree": 0}, "on_each_pair's_order": {"agree": 3, "disagree": 0}, "mean_difference": 0.06, "mean_absolute_difference_as_percent_of_the_mean_size": 4.7, "mean_absolute_difference_in_changes_between_members_as_percent_of_their_mean_size": 4.8}}}, {"quantity": "the polar shift in the film's middle, as a percentage of the crystal's", "methods_and_checks": [{"for": ["1 × (N³⁻ added on the polarisation's positive face and N³⁻ taken off on its negative one)"], "about": "Single points, in VASP unless another code is named, on r²SCAN+rVV10 structures that the learned potential PET-MAD searched, at 0 K with static nuclei. One-shot HSE06 is HSE06's energy and levels on r²SCAN+rVV10's orbitals, without self-consistency. It hasn't been checked against measurements. A search with twice the effort, from another seed, found a lower form, by over 0.02 J/m², in 3 of 34 films with an ending or moved ions that keep their phase. The largest gain was 0.09 J/m², or 8% of their mean surface energy. The records give the forms so found, but a film with no such start may have missed as much."}, {"for": ["3 × (F⁻ added on the polarisation's positive face and H⁺ added on its negative one)", "3 × (OH⁻ added on the polarisation's positive face and H⁺ added on its negative one)"], "about": "Single points, in VASP unless another code is named, on r²SCAN+rVV10 structures that the learned potential PET-MAD searched, at 0 K with static nuclei. One-shot HSE06 is HSE06's energy and levels on r²SCAN+rVV10's orbitals, without self-consistency. It hasn't been checked against measurements. A search with twice the effort, from another seed, found a lower form, by over 0.02 J/m², in 3 of 34 films with an ending or moved ions that keep their phase. The largest gain was 0.09 J/m², or 8% of their mean surface energy. The records give the forms so found, but a film with no such start may have missed as much. With hydrogen on the faces, the levels depend on which of several nearly tied arrangements is lowest. In 33 of our first 94 watered films with several forms, those within 0.1 eV of each other differed by over 0.5 eV in the vacuum's step, and by up to 1.9 eV, or 30% of an ionisation energy."}], "members": [{"member": "1 × (N³⁻ added on the polarisation's positive face and N³⁻ taken off on its negative one)", "note": "The gap of the film is closed in r²SCAN+rVV10, so electrons may have moved between its faces or into empty states. Its k-mesh is then too coarse, so its energies and the vacuum's step are unsure, and no band edge is given.", "r²SCAN+rVV10": 98.0}, {"member": "3 × (F⁻ added on the polarisation's positive face and H⁺ added on its negative one)", "r²SCAN+rVV10": 101.0}, {"member": "3 × (OH⁻ added on the polarisation's positive face and H⁺ added on its negative one)", "r²SCAN+rVV10": 101.0}]}]}